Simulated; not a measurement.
{"series": "Core levels after adsorption of AlMe3 on NHx-ended nitrides", "what_changes": "the nitride", "about": "These values are gathered from the members' own records, and the series may have further members that aren't given here. A pair of members is compared in the methods that have both. The methods disagree on it if two put it in opposite orders, each by more than any stated margin, and it's otherwise too close to tell if one is within that margin. Signs are counted likewise. A percentage is null where the mean size is within the margin. Agreement between methods doesn't show that they're right.", "quantities": [{"quantity": "Al 2p3/2 binding energy from the clean face's vacuum level, in eV", "methods_and_checks": ["Plane-wave PAW DFT in VASP 6.6.1, as the difference of total energies with and without a core hole, corrected on a surface for the hole's periodic images. Each functional takes the same structure, which r²SCAN+rVV10 in our DFT code relaxed, mostly from a learned potential's proposal. Each element's binding energies are tied to one measured line, so the functionals' agreement on their size shows little, and it's their changes between members that test them. The runs have a frozen core, and on our test molecules r²SCAN's 2p shifts of Al, Si, P and S were on average 6 to 7% larger than all-electron PySCF's, by up to 0.6 eV, and some metals' were off by as large a share or more. A small shift whose initial- and final-state parts nearly cancel can be off by a larger one. A member with unlike atoms of an element gives the sort that its note names. Unless the quantity names an element, that atom can be of another element from one member to the next, as the one that binds comes first. Outside metals each face has its own zero, its vacuum level, so a change of binding energy between faces includes that of their potentials, and spectra wouldn't show it as it stands. Members can differ in their site and coverage, and their own records have the known errors."], "members": [{"member": "AlN(0001), with NH₂ on three in four of the top Al atoms and NH₃ on the rest", "note": "2p3/2 of Al in AlMe3, bonded to 3 C, and to N of the surface; its own record has a doubt; its sort is unchecked against measurements", "r²SCAN": 76.28, "HSE06": 76.21, "PBEsol": 76.22}, {"member": "β-Si₃N₄(0001) with 6.0 NH₂ and 6.0 NH per nm²", "note": "2p3/2 of Al in AlMe3, bonded to 3 C, and to N of the surface; its sort is unchecked against measurements", "r²SCAN": 76.01, "HSE06": 75.93, "PBEsol": 75.93}], "agreement": {"margin": 0.1, "all methods": {"on_each_member's_sign": {"agree": 2, "disagree": 0}, "on_each_pair's_order": {"agree": 1, "disagree": 0}}, "HSE06 against r²SCAN": {"on_each_member's_sign": {"agree": 2, "disagree": 0}, "on_each_pair's_order": {"agree": 1, "disagree": 0}, "mean_difference": -0.075, "mean_absolute_difference_as_percent_of_the_mean_size": 0.1, "mean_absolute_difference_in_changes_between_members_as_percent_of_their_mean_size": 3.7}, "PBEsol against r²SCAN": {"on_each_member's_sign": {"agree": 2, "disagree": 0}, "on_each_pair's_order": {"agree": 1, "disagree": 0}, "mean_difference": -0.07, "mean_absolute_difference_as_percent_of_the_mean_size": 0.1, "mean_absolute_difference_in_changes_between_members_as_percent_of_their_mean_size": 7.4}}}, {"quantity": "shift from free AlMe3's Al bonded to 3 C, in eV", "methods_and_checks": ["Plane-wave PAW DFT in VASP 6.6.1, as the difference of total energies with and without a core hole, corrected on a surface for the hole's periodic images. Each functional takes the same structure, which r²SCAN+rVV10 in our DFT code relaxed, mostly from a learned potential's proposal. Each element's binding energies are tied to one measured line, so the functionals' agreement on their size shows little, and it's their changes between members that test them. The runs have a frozen core, and on our test molecules r²SCAN's 2p shifts of Al, Si, P and S were on average 6 to 7% larger than all-electron PySCF's, by up to 0.6 eV, and some metals' were off by as large a share or more. A small shift whose initial- and final-state parts nearly cancel can be off by a larger one. A member with unlike atoms of an element gives the sort that its note names. Unless the quantity names an element, that atom can be of another element from one member to the next, as the one that binds comes first. Outside metals each face has its own zero, its vacuum level, so a change of binding energy between faces includes that of their potentials, and spectra wouldn't show it as it stands. Members can differ in their site and coverage, and their own records have the known errors."], "members": [{"member": "AlN(0001), with NH₂ on three in four of the top Al atoms and NH₃ on the rest", "note": "2p3/2 of Al in AlMe3, bonded to 3 C, and to N of the surface; counted from free AlMe3's Al bonded to 3 C; its own record has a doubt; its sort is unchecked against measurements", "r²SCAN": -3.06, "HSE06": -3.09, "PBEsol": -3.1}, {"member": "β-Si₃N₄(0001) with 6.0 NH₂ and 6.0 NH per nm²", "note": "2p3/2 of Al in AlMe3, bonded to 3 C, and to N of the surface; counted from free AlMe3's Al bonded to 3 C; its sort is unchecked against measurements", "r²SCAN": -3.33, "HSE06": -3.37, "PBEsol": -3.39}, {"member": "TiN(111), with a full layer of NH in the places of the next N", "note": "2p3/2 of Al in AlMe3, bonded to 3 C, and to N of the surface; counted from free AlMe3's Al bonded to 3 C; its own record has a doubt; its sort is unchecked against measurements. With a hole in every cell the work function is under 2 eV, so the species probably draws too many electrons.", "r²SCAN": -4.23, "RPBE": -4.28, "PBEsol": -4.23}], "agreement": {"margin": 0.1, "all methods": {"on_each_member's_sign": {"agree": 3, "disagree": 0}, "on_each_pair's_order": {"agree": 3, "disagree": 0}}, "PBEsol against r²SCAN": {"on_each_member's_sign": {"agree": 3, "disagree": 0}, "on_each_pair's_order": {"agree": 3, "disagree": 0}, "mean_difference": -0.0333, "mean_absolute_difference_as_percent_of_the_mean_size": 0.9, "mean_absolute_difference_in_changes_between_members_as_percent_of_their_mean_size": 5.1}, "HSE06 against r²SCAN": {"on_each_member's_sign": {"agree": 2, "disagree": 0}, "on_each_pair's_order": {"agree": 1, "disagree": 0}, "mean_difference": -0.035, "mean_absolute_difference_as_percent_of_the_mean_size": 1.1, "mean_absolute_difference_in_changes_between_members_as_percent_of_their_mean_size": 3.7}}}, {"quantity": "C 1s binding energy from the clean face's vacuum level, in eV", "methods_and_checks": ["Plane-wave PAW DFT in VASP 6.6.1, as the difference of total energies with and without a core hole, corrected on a surface for the hole's periodic images. Each functional takes the same structure, which r²SCAN+rVV10 in our DFT code relaxed, mostly from a learned potential's proposal. Each element's binding energies are tied to one measured line, so the functionals' agreement on their size shows little, and it's their changes between members that test them. The runs have a frozen core, and on our test molecules r²SCAN's 2p shifts of Al, Si, P and S were on average 6 to 7% larger than all-electron PySCF's, by up to 0.6 eV, and some metals' were off by as large a share or more. A small shift whose initial- and final-state parts nearly cancel can be off by a larger one. A member with unlike atoms of an element gives the sort that its note names. Unless the quantity names an element, that atom can be of another element from one member to the next, as the one that binds comes first. Outside metals each face has its own zero, its vacuum level, so a change of binding energy between faces includes that of their potentials, and spectra wouldn't show it as it stands. Members can differ in their site and coverage, and their own records have the known errors."], "members": [{"member": "AlN(0001), with NH₂ on three in four of the top Al atoms and NH₃ on the rest", "note": "1s of C in AlMe3, bonded to 3 H and Al; its own record has a doubt; its sort is unchecked against measurements", "r²SCAN": 287.02, "HSE06": 287.03, "PBEsol": 287.12}, {"member": "β-Si₃N₄(0001) with 6.0 NH₂ and 6.0 NH per nm²", "note": "1s of C in AlMe3, bonded to 3 H and Al; its sort is unchecked against measurements", "r²SCAN": 286.92, "HSE06": 286.93, "PBEsol": 287.0}], "agreement": {"margin": 0.1, "all methods": {"on_each_member's_sign": {"agree": 2, "disagree": 0}, "on_each_pair's_order": {"agree": 0, "disagree": 0, "too_close_to_tell": 1}}, "HSE06 against r²SCAN": {"on_each_member's_sign": {"agree": 2, "disagree": 0}, "on_each_pair's_order": {"agree": 0, "disagree": 0, "too_close_to_tell": 1}, "mean_difference": 0.01, "mean_absolute_difference_as_percent_of_the_mean_size": 0.0, "mean_absolute_difference_in_changes_between_members_as_percent_of_their_mean_size": null}, "PBEsol against r²SCAN": {"on_each_member's_sign": {"agree": 2, "disagree": 0}, "on_each_pair's_order": {"agree": 0, "disagree": 0, "too_close_to_tell": 1}, "mean_difference": 0.09, "mean_absolute_difference_as_percent_of_the_mean_size": 0.0, "mean_absolute_difference_in_changes_between_members_as_percent_of_their_mean_size": null}}}, {"quantity": "shift from free AlMe3's C bonded to 3 H and Al, in eV", "methods_and_checks": ["Plane-wave PAW DFT in VASP 6.6.1, as the difference of total energies with and without a core hole, corrected on a surface for the hole's periodic images. Each functional takes the same structure, which r²SCAN+rVV10 in our DFT code relaxed, mostly from a learned potential's proposal. Each element's binding energies are tied to one measured line, so the functionals' agreement on their size shows little, and it's their changes between members that test them. The runs have a frozen core, and on our test molecules r²SCAN's 2p shifts of Al, Si, P and S were on average 6 to 7% larger than all-electron PySCF's, by up to 0.6 eV, and some metals' were off by as large a share or more. A small shift whose initial- and final-state parts nearly cancel can be off by a larger one. A member with unlike atoms of an element gives the sort that its note names. Unless the quantity names an element, that atom can be of another element from one member to the next, as the one that binds comes first. Outside metals each face has its own zero, its vacuum level, so a change of binding energy between faces includes that of their potentials, and spectra wouldn't show it as it stands. Members can differ in their site and coverage, and their own records have the known errors."], "members": [{"member": "AlN(0001), with NH₂ on three in four of the top Al atoms and NH₃ on the rest", "note": "1s of C in AlMe3, bonded to 3 H and Al; counted from free AlMe3's C bonded to 3 H and Al; its own record has a doubt; its sort is unchecked against measurements", "r²SCAN": -2.44, "HSE06": -2.45, "PBEsol": -2.42}, {"member": "β-Si₃N₄(0001) with 6.0 NH₂ and 6.0 NH per nm²", "note": "1s of C in AlMe3, bonded to 3 H and Al; counted from free AlMe3's C bonded to 3 H and Al; its sort is unchecked against measurements", "r²SCAN": -2.54, "HSE06": -2.55, "PBEsol": -2.55}, {"member": "TiN(111), with a full layer of NH in the places of the next N", "note": "1s of C in AlMe3, bonded to 3 H and Al; counted from free AlMe3's C bonded to 3 H and Al; its own record has a doubt; its sort is unchecked against measurements. With a hole in every cell the work function is under 2 eV, so the species probably draws too many electrons.", "r²SCAN": -3.31, "RPBE": -3.31, "PBEsol": -3.25}], "agreement": {"margin": 0.1, "all methods": {"on_each_member's_sign": {"agree": 3, "disagree": 0}, "on_each_pair's_order": {"agree": 2, "disagree": 0, "too_close_to_tell": 1}}, "PBEsol against r²SCAN": {"on_each_member's_sign": {"agree": 3, "disagree": 0}, "on_each_pair's_order": {"agree": 2, "disagree": 0, "too_close_to_tell": 1}, "mean_difference": 0.0233, "mean_absolute_difference_as_percent_of_the_mean_size": 1.1, "mean_absolute_difference_in_changes_between_members_as_percent_of_their_mean_size": 8.0}, "HSE06 against r²SCAN": {"on_each_member's_sign": {"agree": 2, "disagree": 0}, "on_each_pair's_order": {"agree": 0, "disagree": 0, "too_close_to_tell": 1}, "mean_difference": -0.01, "mean_absolute_difference_as_percent_of_the_mean_size": 0.4, "mean_absolute_difference_in_changes_between_members_as_percent_of_their_mean_size": 0.0}}}, {"quantity": "shift from the substrate's own line, of a surface atom that the species has changed, in eV", "methods_and_checks": ["Plane-wave PAW DFT in VASP 6.6.1, as the difference of total energies with and without a core hole, corrected on a surface for the hole's periodic images. Each functional takes the same structure, which r²SCAN+rVV10 in our DFT code relaxed, mostly from a learned potential's proposal. Each element's binding energies are tied to one measured line, so the functionals' agreement on their size shows little, and it's their changes between members that test them. The runs have a frozen core, and on our test molecules r²SCAN's 2p shifts of Al, Si, P and S were on average 6 to 7% larger than all-electron PySCF's, by up to 0.6 eV, and some metals' were off by as large a share or more. A small shift whose initial- and final-state parts nearly cancel can be off by a larger one. A member with unlike atoms of an element gives the sort that its note names. Unless the quantity names an element, that atom can be of another element from one member to the next, as the one that binds comes first. Outside metals each face has its own zero, its vacuum level, so a change of binding energy between faces includes that of their potentials, and spectra wouldn't show it as it stands. Members can differ in their site and coverage, and their own records have the known errors."], "members": [{"member": "AlN(0001), with NH₂ on three in four of the top Al atoms and NH₃ on the rest", "note": "1s of surface N bonded to 2 H and Al, and to Al of the species; its own record has a doubt; its sort is unchecked against measurements. Its polar slab has a field that, by a PBEsol test of one ending, lowers the top's lines against the substrate's own by roughly 0.55 eV, which can be most of a shift.", "r²SCAN": 1.26, "HSE06": 1.21, "PBEsol": 1.11}, {"member": "β-Si₃N₄(0001) with 6.0 NH₂ and 6.0 NH per nm²", "note": "1s of surface N bonded to 2 H and Si, and to Al of the species; its sort is unchecked against measurements", "r²SCAN": 2.28, "HSE06": 2.29, "PBEsol": 2.09}, {"member": "TiN(111), with a full layer of NH in the places of the next N", "note": "1s of surface N bonded to H and 3 Ti, and to Al of the species; its sort is unchecked against measurements", "r²SCAN": -0.27, "RPBE": -0.33, "PBEsol": -0.39}], "agreement": {"margin": 0.1, "all methods": {"on_each_member's_sign": {"agree": 3, "disagree": 0}, "on_each_pair's_order": {"agree": 3, "disagree": 0}}, "PBEsol against r²SCAN": {"on_each_member's_sign": {"agree": 3, "disagree": 0}, "on_each_pair's_order": {"agree": 3, "disagree": 0}, "mean_difference": -0.153, "mean_absolute_difference_as_percent_of_the_mean_size": 12.1, "mean_absolute_difference_in_changes_between_members_as_percent_of_their_mean_size": 2.7}, "HSE06 against r²SCAN": {"on_each_member's_sign": {"agree": 2, "disagree": 0}, "on_each_pair's_order": {"agree": 1, "disagree": 0}, "mean_difference": -0.02, "mean_absolute_difference_as_percent_of_the_mean_size": 1.7, "mean_absolute_difference_in_changes_between_members_as_percent_of_their_mean_size": 5.9}}}]}